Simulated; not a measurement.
{"formula": "InSn4Te5", "space_group": "R-3m", "property": "Bader charges", "method": {"name": "r²SCAN+rVV10, with Bader's analysis of the density", "program": "our DFT code", "known_error": "In our tests on over 100 crystals, our DFT code's and VASP's mean charges of an element differed by 0.01 e in the median, and by about 0.3 e at most, in perchlorates, where our DFT code's match a calculation with all the electrons."}, "notes": ["A Bader charge is not an oxidation state: in a salt it's usually smaller, and in an alloy it also counts how the atoms share the space.", "Our own script averages the atoms' charges, and gives any maximum of the density on a bond between two like atoms of a non-metal or metalloid to those atoms.", "Electrons between the atoms, as in an electride, count as an atom's unless the density has a maximum there.", "The values leave out spin–orbit coupling."], "structure": {"cell": {"a": 4.444, "c": 54.664}, "sites": [["In", "3a", 0, 0, 0], ["Sn", "6c", 0, 0, 0.2003], ["Sn", "6c", 0, 0, 0.3991], ["Te", "3b", 0, 0, 0.5], ["Te", "6c", 0, 0, 0.0999], ["Te", "6c", 0, 0, 0.3002]], "relaxed_in": "r²SCAN+rVV10", "starting_structure": "a calculated one from the Alexandria database"}, "values": {"mean_charges_e": {"In": 0.65, "Sn": 0.68, "Te": -0.67}, "mean_basin_volumes_Å3": {"In": 24.0, "Sn": 25.5, "Te": 37.1}}, "ground_state": {"method": "r²SCAN+rVV10", "program": "our DFT code", "energy_above_hull_meV_per_atom": 17, "magnetic_order": "none"}, "run_times": {"this_property": ["Our DFT code, r²SCAN+rVV10 single point with Bader charges (10 atoms, 361 k-points): 14 s on 16 vCPUs (AMD EPYC)."]}}